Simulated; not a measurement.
{"formula": "InB4O7", "space_group": "Pmn2_1", "property": "orbital make-up of the electronic states", "method": {"name": "r²SCAN, with Löwdin's projections of the states", "program": "our DFT code", "known_error": "In our tests on 61 crystals, our DFT code and VASP agreed within 0.05 eV on a centre and 1 point on a share nine times in ten, but another choice of orbitals often changes a share by 10 to 60% of itself, and typically moves a centre by 0.1 eV, or by 0.3 for an early metal's d and 0.7 for a metal's p."}, "notes": ["Our DFT code projects the states on free atoms' orbitals, made orthogonal by Löwdin's method, and our own script averages over energy, so counts and shares are approximate.", "A shell's centre is the mean energy of the middle 80% of its filled states, over all its element's atoms, and its marks are the means around their 10% and 90% points. Its count includes its share of the bonds, so a formally empty shell has one too.", "Energies are from the valence-band top, and states are counted down to −12 eV, or −17 for In 5s. A shell may have gaps between its marks, so its centre is a mean and needn't be a level. Weight in a distant band can pull a mark far out, and the centre too.", "The shares of the highest filled and the lowest empty state are means over any states that are degenerate with them. Those within 0.3 eV can differ, since a flatter band nearby can outweigh that state.", "The rest of the states lies in shells that aren't named, such as most elements' outer s, or in no orbital, as between the atoms.", "These states are calculated without spin–orbit coupling, which would split In 5p.", "The remaining notes are on the crystal's structure and ground state.", "r²SCAN can choose the wrong magnetic order, or give one to a crystal that really has none."], "caution": "Some of these results are doubtful; see the notes after them.", "values": {"filled_shells": {"In 5s": {"electrons_per_atom": 1.1, "centre_eV": -3.11, "lower_mark_eV": -7.8, "upper_mark_eV": 0.0}, "In 5p": {"electrons_per_atom": 0.7, "centre_eV": -4.56, "lower_mark_eV": -7.6, "upper_mark_eV": -0.4}, "B 2p": {"electrons_per_atom": 1.1, "centre_eV": -8.12, "lower_mark_eV": -10.4, "upper_mark_eV": -5.0}, "O 2p": {"electrons_per_atom": 4.9, "centre_eV": -5.74, "lower_mark_eV": -10.2, "upper_mark_eV": -2.9}}, "shares_within_0.3_eV_of_the_valence_band_top_percent": {"In 5s": 54, "O 2p": 28, "In 5p": 11, "B 2p": 2, "the rest": 4}, "shares_within_0.3_eV_of_the_conduction_band_bottom_percent": {"In 5s": 62, "O 2p": 23, "In 5p": 8, "B 2p": 2, "the rest": 4}, "shares_of_the_highest_filled_state_percent": {"In 5s": 51, "O 2p": 32, "In 5p": 12, "B 2p": 1, "the rest": 5}, "shares_of_the_lowest_empty_state_percent": {"In 5s": 62, "O 2p": 21, "In 5p": 7, "B 2p": 4, "the rest": 6}}, "structure": {"cell": {"a": 10.82, "b": 4.431, "c": 4.216}, "sites": [["In", "2a", 0, 0.1582, 0], ["B", "4b", 0.122, 0.6712, 0.4372], ["B", "4b", 0.2487, 0.825, 0.9085], ["O", "2a", 0, 0.767, 0.3272], ["O", "4b", 0.1364, 0.7303, 0.7692], ["O", "4b", 0.1426, 0.357, 0.3552], ["O", "4b", 0.2199, 0.8688, 0.2636]], "relaxed_in": "r²SCAN", "starting_structure": "a calculated one from the Alexandria database"}, "ground_state": {"method": "r²SCAN", "program": "our DFT code", "energy_above_hull_meV_per_atom": 76, "magnetic_order": "antiferromagnetic"}, "notes_on_the_results": {"notes": ["What a shell has below the lowest energy that is counted, as in the 2s bands of N, O and F, is left out, so its count can be short. That limit may run through a band here, so the marks and centres of B 2p and O 2p may depend on it.", "The remaining notes are on the crystal's structure and ground state.", "Where a spin is spread over several atoms, as here, the gap in r²SCAN was typically about half of HSE06's in our tests."]}, "run_times": {"this_property": ["Our DFT code, r²SCAN single point with density of states (48 atoms, 54 k-points, 455-point k-mesh for the density of states, spin-polarised): 1.9 min on 16 vCPUs (AMD EPYC)."]}}